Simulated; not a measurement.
{"formula": "Ho3Ru2Ge3", "space_group": "Cmcm", "property": "orbital make-up of the electronic states", "method": {"name": "r²SCAN, with Löwdin's projections of the states", "program": "our DFT code", "known_error": "In our tests on 61 crystals, our DFT code and VASP agreed within 0.05 eV on a centre and 1 point on a share nine times in ten, but another choice of orbitals often changes a share by 10 to 60% of itself, and typically moves a centre by 0.1 eV, or by 0.3 for an early metal's d and 0.7 for a metal's p."}, "notes": ["Our DFT code projects the states on free atoms' orbitals, made orthogonal by Löwdin's method, and our own script averages over energy, so counts and shares are approximate.", "A shell's centre is the mean energy of the middle 80% of its filled states, over all its element's atoms, and its marks are the means around their 10% and 90% points. Its count includes its share of the bonds, so a formally empty shell has one too.", "Energies are from the Fermi level, and states are counted down to −12 eV, or −17 for Ho 5d, Ge 4s and Ge 4p. A shell may have gaps between its marks, so its centre is a mean and needn't be a level. Weight in a distant band can pull a mark far out, and the centre too.", "Densities of states are of both spins, and are converged to about 5%, except beside narrow peaks and in dips. Those at the Fermi level are averaged over about 0.1 eV, so beside a steep edge they take in its tail.", "The rest of the states lies in shells that aren't named, such as most elements' outer s, or in no orbital, as between the atoms. Most metals' empty p shells aren't projected on, so their neighbours' counts and shares take in part of that weight.", "The d shell of Ho is wide enough to take in part of the neighbours' states, so its weight in the filled states and at the Fermi level can be too high.", "The remaining notes are on the crystal's structure and ground state.", "Ho is calculated as trivalent, with its 4f electrons held in the core, so their moment and levels are left out. Its PAW file is pslibrary's, regenerated with an added f projector that was set by agreement with VASP."], "values": {"filled_shells": {"Ho 5d": {"electrons_per_atom": 2.1, "centre_eV": -2.32, "lower_mark_eV": -7.2, "upper_mark_eV": -0.4}, "Ru 4d": {"electrons_per_atom": 7.4, "centre_eV": -2.2, "lower_mark_eV": -4.3, "upper_mark_eV": -0.7}, "Ge 4s": {"electrons_per_atom": 1.3, "centre_eV": -8.97, "lower_mark_eV": -10.3, "upper_mark_eV": -5.7}, "Ge 4p": {"electrons_per_atom": 2.9, "centre_eV": -2.98, "lower_mark_eV": -4.9, "upper_mark_eV": -0.9}}, "states_at_the_fermi_level_per_eV_per_atom": 0.37, "mean_states_per_eV_per_atom_in_ranges_from_the_fermi_level": {"−1.5 to 0 eV": 0.83, "−0.3 to 0 eV": 0.48, "0 to 0.3 eV": 0.3, "0 to 1.5 eV": 0.55}, "shares_at_the_fermi_level_percent": {"Ho 5d": 39, "Ru 4d": 34, "Ge 4p": 18, "Ge 4s": 2, "the rest": 7}, "states_at_the_fermi_level_per_eV_per_atom_of_its_element": {"Ho 5d": 0.39, "Ru 4d": 0.5, "Ge 4s": 0.019, "Ge 4p": 0.18}}, "structure": {"cell": {"a": 4.23, "b": 10.752, "c": 13.846}, "sites": [["Ho", "4c", 0, 0.1468, 0.25], ["Ho", "8f", 0, 0.4209, 0.1125], ["Ru", "8f", 0, 0.2866, 0.5822], ["Ge", "4c", 0, 0.8362, 0.25], ["Ge", "8f", 0, 0.1164, 0.0406]], "relaxed_in": "r²SCAN", "starting_structure": "a calculated one from the Materials Project"}, "ground_state": {"method": "r²SCAN", "program": "our DFT code", "energy_above_hull_meV_per_atom": 12, "magnetic_order_without_4f_moments": "none"}, "notes_on_the_results": {"notes": ["Within 1.5 eV of the Fermi level the density of states, per eV and atom and averaged over about 0.1 eV, is highest (1.17) at −1.25 eV. Within 1.5 eV of the Fermi level it is lowest (0.28) at +0.20 eV."]}, "run_times": {"this_property": ["Our DFT code, r²SCAN single point with density of states (16 atoms, 243 k-points, 1,445-point k-mesh for the density of states): 67 s on 16 vCPUs (AMD EPYC)."]}}